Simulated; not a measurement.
{"step": "SiH2Cl* → SiHCl* + H*", "face": "Rh(211)", "about": "Part of a network of reactions for the thermal atomic layer deposition of Rh on itself. The slab was cut from the crystal at rev-vdW-DF2's lattice (a = 3.811 Å), and is 8.4 Å thick, with its lowest 50% of atoms held. It has (111) terraces three atoms wide, between (100) steps. In rev-vdW-DF2's tests of this slab with Cl, CO and an adatom, a finer k-mesh than the energies' moved an energy of adsorption by up to 0.02 eV (1.3%), a wider cell (where the site was the same) by 0.006 eV (0.4%), and more held layers by 0.03 eV (1.7%), where the percentages are of those energies' mean size. The clean slab has no moment in rev-vdW-DF2, but r²SCAN+rVV10 has a magnetic state that is 2 meV an atom lower, which isn't used.", "method": "Plane-wave PAW DFT in our DFT code. rev-vdW-DF2 made the structures and vibrations, from starts that learned potentials proposed, and r²SCAN+rVV10, optB88-vdW and RPBE are single points on those structures. optB88-vdW is close kin to rev-vdW-DF2, so their agreement shows little, and RPBE has no dispersion, so it binds large fragments too weakly. A star marks what is adsorbed. Each fragment is alone in its cell on a clean face, where a film that grows is crowded and rough. Energies are electronic, with no zero-point energy unless they say so. The slab is Rh72, with its lowest 36 atoms held, in a cell of 1.07 nm² by 25 Å, with a dipole correction. Its k-mesh is 2×2 shifted for structures and 3×3 for energies, which are extrapolated from a Gaussian smearing of 0.2 eV. Each energy had a search for lower electronic states. rev-vdW-DF2's also tested for a magnet, and the other methods have spin only where it found one. Wavenumbers are with the slab held still, so by the reduced mass the stretch of a bond to one of its atoms is too low, by up to about half where that atom is much the lighter. Reactants and products are each at their lowest found, and apart, from runs that aren't among those timed here. Atoms count as bonded within 1.22 times the sum of their covalent radii plus 0.1 Å, and hollows of different stacking aren't told apart.", "search": "The learned potential PET-MAD began 18 scans and 40 guesses with the bonds half made, and refined the lowest, which it also tried at 24 other places. Another learned potential climbed from 32 copies of the lowest tops. DFT tried 2 of the lowest paths, and a lower one may exist. Moves between sites and conformers are taken to be faster than the step. One calculator jumped between all these structures, which is the likely cause of any warning on its trajectory's energy.", "known_errors": ["Against 15 barriers of small molecules on Ru, Rh, Ir and NiAl, derived from measurements (three are those of functionals that match molecular beams, one of them RPBE), the mean absolute error was 0.41 eV (46% of the mean size) in rev-vdW-DF2, 0.50 (55%) in r²SCAN+rVV10, 0.35 (39%) in optB88-vdW and 0.16 (18%) in RPBE. On average rev-vdW-DF2 put the 7 from the gas 0.56 eV (77%) too low, the 5 splittings on the surface 0.29 eV (31%) too low and the 3 recombinations 0.28 eV (22%) too high. In rev-vdW-DF2, 29 differences between them of over 0.2 eV (0.87 on average) were 58% off, and 86% had the right sign. So rev-vdW-DF2 missed our pass mark (0.2 eV and 25%, with differences under 50% off and 85% right in sign). RPBE met it. Trends between faces are barely tested. No measured case had a halogen, a precursor or a large ligand, or was on Mo or a silicide.", "A random 162 steps were searched again on PET-MAD alone, about three times as hard and from another seed. In rev-vdW-DF2 its top was over 0.1 eV lower (about 14% of a typical barrier) in 24, and that much higher in 11. Only 10 of the lower ones were converged saddles that lead to the products, and those were at most 0.5 eV lower.", "As a test of the program alone, VASP made r²SCAN+rVV10 single points on the same structures for 1099 steps of smaller fragments without spin. Its barriers differed from our DFT code's by a mean 0.004 eV (0.6% of their mean size), and by at most 0.03."], "outcome": "The top is a saddle that was converged on DFT's forces, with a negative curvature along its mode. DFT relaxations from its two sides gave the structures before and after it. Those could stop at 0.05 eV/Å, so either may be a shelf and no true minimum.", "top_above_the_reactants_eV": {"rev-vdW-DF2": 0.0, "r²SCAN+rVV10": 0.01, "optB88-vdW": 0.0, "RPBE": 0.01, "range": "0.01 eV, of values near zero (0.01 eV without RPBE)"}, "reaction_energy_eV": {"rev-vdW-DF2": -0.46, "r²SCAN+rVV10": -0.62, "optB88-vdW": -0.34, "RPBE": -0.32, "range": "0.30 eV, 69% of their mean size (0.28 eV without RPBE)", "signs": "agree"}, "rates": {"about": "By transition-state theory, at kT/h over the highest in free energy of the top and the two sides, with no tunnelling, diffusion or count of equivalent paths. Where two fragments meet, a constant is per site, and is to be multiplied by both coverages. The adsorbate's atoms vibrate harmonically on a rigid slab, with imaginary modes and those under 50 cm⁻¹ raised to that, which understates the entropy of what is loosely bound.", "°C": [200, 300, 400], "forward": {"rev-vdW-DF2_zero_point_change_to_the_top_eV": -0.02, "rev-vdW-DF2_prefactor_over_the_top_at_300_°C_per_s": "6.6e+12", "log10_rate_constant_per_s": {"rev-vdW-DF2": [13.0, 13.0, 13.0], "r²SCAN+rVV10": [12.9, 12.9, 12.9], "optB88-vdW": [13.0, 13.0, 13.0], "RPBE": [12.9, 12.9, 12.9], "range": [0.1, 0.1, 0.1], "range_without_RPBE": [0.1, 0.1, 0.1]}}, "backward": {"rev-vdW-DF2_zero_point_change_to_the_top_eV": 0.0, "rev-vdW-DF2_prefactor_over_the_top_at_300_°C_per_s": "1.1e+13", "log10_rate_constant_per_s": {"rev-vdW-DF2": [8.0, 8.9, 9.6], "r²SCAN+rVV10": [6.3, 7.5, 8.4], "optB88-vdW": [9.3, 10.0, 10.5], "RPBE": [9.4, 10.1, 10.6], "range": [3.1, 2.6, 2.2], "range_without_RPBE": [3.0, 2.5, 2.1]}}}, "in_rev-vdW-DF2": {"apart": {"SiH2Cl*": "Si to 3 Rh; H to 1 Rh; Cl to 1 Rh", "H*": "H to 2 Rh", "SiHCl*": "Si to 4 Rh; H to 3 Rh"}, "along_the_path": {"before": {"eV_against_the_top_on_the_structures_mesh": 0.0, "parting_Si1–H3_Å": 1.91, "bonded": "Si to 3 Rh; H to 1 Rh; Cl to 1 Rh"}, "top": {"eV_against_the_top_on_the_structures_mesh": 0.0, "parting_Si1–H3_Å": 2.06, "bonded": "Si to 3 Rh; H to 1 Rh; Cl to 1 Rh"}, "after": {"eV_against_the_top_on_the_structures_mesh": -0.17, "parting_Si1–H3_Å": 2.99, "bonded": "Si to 3 Rh; H to 2 Rh; Cl to 1 Rh"}}, "at_the_top": {"bonds_to_the_slab_Å": {"Si1–Rh(s)": [2.28, 2.31, 2.63], "H3–Rh(s)": [1.62], "Cl4–Rh(s)": [2.46]}, "own_bonds_Å": {"Si1–H2": 1.49, "Si1–Cl4": 2.22}, "bader_charge_e": 0.48, "bader_charges_e": {"Si1": 1.85, "H2": -0.61, "H3": -0.15, "Cl4": -0.62}, "work_function_eV": {"clean": 5.15, "with_it": 5.13}, "d_band_centre_of_the_bonded_atoms_when_clean_eV": -1.68, "largest_move_of_a_slab_atom_Å": 0.14, "wavenumbers_cm-1": "134i 37 76 165 228 300 319 388 560 722 1833 2127", "structure_Å": "Si1 0.00 0.00 1.48; H2 -0.15 -0.92 2.64; H3 2.04 0.22 1.69; Cl4 -0.66 1.86 2.50; Rh(s) -0.78 -0.44 -0.65; Rh(s) -0.44 2.18 0.07; Rh(s) 1.77 0.39 0.09"}}, "run_times": ["a search for a fragment's poses with the learned potential PET-MAD (76 atoms): 239 s on 16 vCPUs (AMD EPYC).", "a search for a step's saddles with the learned potential PET-MAD (76 atoms): 3,032 s on 16 vCPUs (Intel Xeon).", "rev-vdW-DF2 search for a saddle and its ends in our DFT code, with the learned potential PET-MAD choosing the steps, 2 runs (76 atoms): 391 to 453 s each on 16 vCPUs (AMD EPYC, Intel Xeon).", "rev-vdW-DF2 relaxation of a slab in our DFT code (72 atoms): 34 s on 16 vCPUs (AMD EPYC).", "rev-vdW-DF2 single point on a slab in our DFT code, with a search for lower electronic states, 3 runs (72 to 76 atoms): 25 to 363 s each on 16 vCPUs (AMD EPYC).", "r²SCAN+rVV10 single point on a slab in our DFT code, with a search for lower electronic states, 2 runs (72 to 76 atoms): 122 to 495 s each on 16 vCPUs (AMD EPYC, Intel Xeon).", "optB88-vdW single point on a slab in our DFT code, with a search for lower electronic states, 2 runs (72 to 76 atoms): 38 to 86 s each on 16 vCPUs (AMD EPYC, Intel Xeon).", "RPBE single point on a slab in our DFT code, with a search for lower electronic states, 2 runs (72 to 76 atoms): 29 to 36 s each on 16 vCPUs (AMD EPYC).", "searches for saddles and their ends with a learned potential, and not DFT (76 atoms): 23 s on one shared H100.", "rev-vdW-DF2 force constants of an adsorbate by finite differences in our DFT code (76 atoms): 1,334 s on 16 vCPUs (Intel Xeon)."]}